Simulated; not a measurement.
{"formula": "Fe6CoSi", "space_group": "P4/mmm", "property": "plasma frequency and Fermi velocity", "method": {"name": "r²SCAN", "program": "The DFT code and BoltzTraP2 26.3.1", "known_error": "In our tests on 28 metals, its plasma frequencies missed the measured ones by 13% in the median and were mostly too high, most of all in the magnets Fe and FeSn, at 1.7 and 2.6 times the measured."}, "notes": ["BoltzTraP2 interpolated the bands from 540 irreducible k-points. The sums over the Fermi surface are at 300 K, without spin–orbit coupling. The plasma frequency is Drude's, unscreened. All electrons are taken to have one mean free path λ, which isn't calculated. Correlations that make electrons heavier are left out.", "These are the figures of the magnetic order that is given, and can change much with that order.", "The remaining notes are on the crystal's structure and ground state.", "r²SCAN puts the magnetic metals Cr, Fe and Co too low in energy beside many of their compounds, so one that has been made can seem unstable, most of all where that element is among its competing phases.", "r²SCAN can give a metal moments that are too large, or that the real one lacks, and can choose the wrong order."], "values": {"plasma_frequency_eV": 5.21, "rms_fermi_velocity_1e5_m_per_s": 4.81, "resistivity_times_mean_free_path_1e-16_ohm_m2": 11.6, "lowest_plasma_frequency_eV": 5.01, "highest_plasma_frequency_eV": 5.59, "resistivity_times_mean_free_path_along_best_axis_1e-16_ohm_m2": 11.2, "resistivity_times_mean_free_path_along_worst_axis_1e-16_ohm_m2": 11.8, "spin_polarisation_of_current_percent": 83}, "structure": {"cell": {"a": 3.972, "c": 5.785}, "sites": [["Fe", "1a", 0, 0, 0], ["Fe", "1d", 0.5, 0.5, 0.5], ["Fe", "4i", 0, 0.5, 0.2549], ["Co", "1b", 0, 0, 0.5], ["Si", "1c", 0.5, 0.5, 0]], "relaxed_in": "r²SCAN", "starting_structure": "a calculated one from the Open Quantum Materials Database"}, "ground_state": {"method": "r²SCAN", "program": "dft", "energy_above_hull_meV_per_atom": 29, "magnetic_order": "ferromagnetic"}, "notes_on_the_results": {"notes": ["The plasma frequency is 5.01 eV in the ab plane and 5.59 along c, with a root mean square of 5.21.", "The resistivity times λ is 11.8 × 10⁻¹⁶ Ω m² in the ab plane and 11.2 along c, with a harmonic mean of 11.6.", "The mean plasma frequency is 4.98 eV for the majority spin and 1.53 eV for the minority spin, which add in squares. In these sums the two spins have 0.17 and 0.34 states per eV and atom, with root-mean-square velocities of 8.03 and 1.72 × 10⁵ m/s. With one relaxation time, the current's spin polarisation is 83%, in favour of the majority spin."]}, "run_times": {"this_property": ["r²SCAN single point with band energies, 6 runs (8 atoms, 972 k-points, spin-polarised): from 10 s (bands at 90 k-points) to 17 s (bands at 320 k-points) on 16 vCPUs (AMD EPYC), summing to 81 s.", "BoltzTraP2, band interpolation and Boltzmann transport, 3 runs (8 atoms, 15 bands): from 30 s (220 irreducible k-points) to 35 s (540 irreducible k-points) on 4 vCPUs (AMD EPYC), summing to 99 s.", "Together these used 28 vCPU-minutes."]}}